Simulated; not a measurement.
{"material": "amorphous SiO₂/largely crystalline HfO₂ with an oxide layer of 75% Gd and 25% V", "family": "dipole layers between amorphous silica and largely crystalline hafnia", "design": {"dopant": "V", "codopant": "Gd", "share": 75}, "added_cations_1e14_per_cm2": {"Gd": 5.44, "V": 1.81}, "method": "Learned potentials made this structure. NEP89 quenched the two films, and PET-MAD relaxed them, and then, with every mass set to 25 u, melted the middle of the stack at 5000 K, held it at 3200 K for 4.5 ps, cooled it to 1400 K in 9 ps and then to 100 K, and relaxed it. r²SCAN in VASP at 420 eV (PAW, Γ point, dipole correction) then relaxed it for up to 12 steps, towards 0.12 eV/Å. Atoms tagged 0 stayed where the potentials put them, and those tagged 2 moved as one body. A threshold shift is the vacuum step of a blank, which is the same stack with a layer of HfO₂, less this stack's. The learned potential is poor for open 4f shells, so it melted Y in place of Gd, and only the DFT relaxation tells the two apart. There Gd is trivalent, with its 4f electrons held in the core, so their levels are left out of the gap. Our DFT code has no PAW file of Eu, Gd or Yb with 4f in the core, so VASP calculated these cells. The undoped ones are our DFT code's.", "check_against_measurements": "This method missed its check: for six elements, differences between mean shifts were 0.32 V off, where 0.25 was allowed and predicting no change gives 0.44. That supports a large change's direction, and not its size. The other quantities are unchecked. Measured with Gd alone, in other stacks: about −0.35 V from a cap of unknown dose, though +0.11 V without the gate's silicon overlayer (Caraveo-Frescas et al., Applied Physics Letters, 2012). No measured shift was compared for V.", "limits": "There is no silicon channel, gate metal or fixed charge, and the layer was put at the interface by hand. The potentials have no explicit long-range electrostatics. PET-MAD's energies favour large dipoles more than r²SCAN's do, so it probably exaggerates differences between layers. The slab's free faces can set its gap. The melt's height is fixed by an assumed volume for each oxide, which the added thickness mostly repeats.", "note": "This is one small glass. Its step scatters from glass to glass by 0.6 to 1.2 V, depending on the layer, so only the mean of many is a prediction. A state's shares are of its weight inside VASP's PAW spheres, and another division would give other shares.", "zero_of_the_shifts": "The blank only adds HfO₂ to HfO₂, which should shift nothing, yet its vacuum step lies 0.26 ± 0.05 V from that of the stack with no layer, for an unknown cause. So the zero of these shifts is unsure by about that much, and those from the blank were mostly more negative than the measured ones.", "threshold_shift_of_all_cells_V": {"mean": -0.349, "standard_error": 0.066, "cells": 128, "mean_from_the_stack_with_no_layer": -0.084}, "r2SCAN": {"vacuum_step_hafnia_less_silica_eV": 0.066, "slab_gap_eV": 2.153, "highest_filled_state_shares": {"O": 0.93, "Si": 0.0, "Hf": 0.07, "Gd": 0.0, "V": 0.0}, "lowest_empty_state_shares": {"O": 0.19, "Si": 0.01, "Hf": 0.0, "Gd": 0.01, "V": 0.79}, "threshold_shift_V": -0.834, "largest_force_left_eV_per_angstrom": 0.226, "dopants": {"Gd": {"effective_coordination_number": 5.28, "oxygen_bond_angstrom": 2.264, "share_of_its_oxygens_on_Si": 0.41, "share_of_its_oxygens_on_Hf": 0.52}, "V": {"effective_coordination_number": 3.86, "oxygen_bond_angstrom": 1.719, "share_of_its_oxygens_on_Si": 0.25, "share_of_its_oxygens_on_Hf": 0.5}}, "Si_O_Si_bridges": 42, "oxygens_on_one_Si": 12, "O_O_bonds": 0}, "structure_from_the_learned_potentials": {"cell_angstrom": [10.5, 10.5, 30.0], "elements": "O Si Si O O Si Si O O Si O O O O O O Si Si O O O O O Si O O O O O Si O O Si Si Si O O O O O Si O Si O O Si O Si O O O O O O Si Si Si O Si O Si O O O O O Si Si Si O O O O O Hf O O O O O Hf O Hf O Hf O O O O Hf O O O O O Hf O Hf Hf O Hf O O Hf Hf O O O O Hf O O Hf O O Hf Hf O Hf Hf O Hf Hf O O O Hf O O O O Hf O Hf O O Hf Hf O O O O O O O O O O O O O O O Gd Gd O O O V O Gd Gd Gd V Gd O", "tags": "1000100101101101111100110000111110100111001011001001100111001011001001112222122121212212112222211222212112121122122112121111112121122112221111111111111111111111111111", "positions_angstrom": [[2.858, 6.997, 12.798], [0.858, 0.258, 6.78], [0.683, 7.931, 6.432], [0.767, 7.976, 8.062], [6.193, 2.357, 13.975], [5.648, 7.048, 6.686], [1.409, 3.101, 6.845], [3.799, 6.065, 15.042], [6.904, 7.275, 5.634], [2.501, 2.853, 12.488], [10.244, 10.068, 12.452], [8.52, 2.298, 8.307], [3.846, 2.05, 12.877], [5.775, 0.551, 11.925], [2.857, 6.079, 8.152], [1.29, 1.813, 12.769], [0.397, 6.109, 16.129], [5.414, 2.002, 12.578], [9.587, 7.453, 11.307], [1.932, 8.232, 10.031], [10.346, 3.455, 6.587], [1.143, 9.414, 5.898], [9.464, 1.75, 13.796], [9.415, 9.088, 11.484], [4.306, 6.373, 6.031], [8.108, 4.556, 7.086], [7.948, 8.412, 7.719], [8.141, 2.042, 5.834], [7.839, 9.474, 11.596], [7.206, 3.512, 10.826], [7.397, 6.968, 12.233], [0.888, 0.029, 14.791], [4.214, 7.131, 11.874], [8.178, 8.204, 6.098], [6.216, 9.624, 11.305], [1.36, 10.481, 8.303], [1.685, 6.778, 5.904], [10.478, 3.336, 10.387], [6.229, 9.55, 9.678], [3.52, 8.839, 15.249], [8.206, 0.493, 6.388], [6.148, 6.028, 7.835], [6.424, 6.408, 13.411], [6.993, 0.261, 7.483], [0.956, 4.992, 17.27], [0.238, 0.784, 13.569], [1.627, 2.932, 8.432], [8.802, 3.104, 6.911], [10.064, 9.648, 9.992], [5.395, 8.51, 7.416], [6.852, 3.969, 9.337], [8.048, 2.216, 11.235], [3.857, 6.663, 10.383], [9.749, 0.4, 6.902], [2.838, 5.842, 6.558], [1.417, 3.776, 9.895], [8.373, 6.325, 11.113], [8.157, 6.176, 9.499], [6.639, 9.308, 8.151], [1.596, 1.596, 6.212], [2.599, 5.793, 13.918], [2.412, 4.269, 6.272], [5.099, 8.527, 11.813], [5.809, 3.27, 11.611], [9.667, 7.594, 5.909], [8.064, 9.692, 5.393], [2.438, 6.659, 9.613], [0.899, 9.18, 9.153], [7.376, 5.182, 8.403], [8.174, 4.714, 11.584], [8.769, 6.084, 18.556], [1.445, 5.428, 10.025], [4.71, 6.432, 22.796], [4.38, 8.181, 24.606], [3.232, 9.932, 24.181], [7.189, 4.682, 24.56], [8.72, 0.732, 16.306], [9.633, 8.184, 24.604], [7.232, 9.935, 22.601], [0.833, 2.953, 18.908], [0.568, 1.182, 23.074], [5.488, 1.244, 16.729], [5.825, 4.681, 23.082], [8.558, 8.148, 20.452], [3.235, 2.931, 24.178], [1.937, 4.687, 24.557], [3.574, 3.385, 15.901], [7.238, 6.426, 22.599], [7.806, 3.265, 15.877], [7.269, 9.963, 20.476], [4.708, 2.932, 22.788], [4.706, 9.934, 22.796], [9.959, 6.435, 22.791], [1.935, 1.182, 24.547], [9.632, 4.687, 24.607], [2.137, 2.98, 20.522], [0.616, 7.611, 16.726], [8.488, 6.432, 24.184], [5.823, 1.184, 23.085], [9.63, 1.178, 24.602], [8.486, 2.933, 24.189], [5.826, 9.953, 18.908], [1.982, 2.936, 22.594], [2.012, 3.028, 17.063], [5.033, 4.668, 19.143], [7.238, 2.932, 22.602], [0.915, 4.579, 20.91], [9.958, 2.936, 22.798], [8.643, 1.227, 20.727], [10.12, 1.084, 19.352], [9.952, 9.932, 22.786], [7.191, 8.182, 24.552], [10.27, 4.882, 19.17], [1.982, 9.929, 22.593], [1.987, 6.431, 22.594], [7.349, 2.828, 20.506], [7.585, 6.385, 20.451], [4.377, 1.186, 24.606], [4.248, 0.85, 18.241], [3.234, 6.431, 24.182], [6.093, 2.919, 18.998], [5.516, 3.091, 15.898], [4.664, 8.091, 19.2], [5.698, 4.657, 17.081], [6.024, 8.229, 20.898], [3.485, 4.552, 20.615], [0.573, 4.686, 23.079], [3.305, 8.047, 20.63], [1.939, 8.184, 24.551], [9.396, 5.672, 15.772], [0.932, 1.317, 20.893], [8.486, 9.931, 24.183], [7.188, 1.186, 24.561], [2.428, 6.332, 20.436], [3.41, 2.668, 18.874], [4.379, 4.678, 24.601], [0.572, 8.185, 23.076], [5.82, 8.183, 23.082], [0.654, 6.684, 19.561], [6.089, 1.152, 21.007], [6.146, 4.684, 20.93], [8.442, 10.204, 18.79], [5.293, 7.811, 16.958], [0.229, 2.599, 16.176], [8.691, 4.505, 20.471], [3.473, 9.506, 18.198], [0.487, 10.096, 18.378], [6.018, 7.682, 14.382], [8.09, 8.147, 16.913], [2.556, 3.181, 10.888], [3.644, 6.281, 18.774], [1.231, 5.983, 14.717], [2.519, 4.305, 13.253], [1.727, 9.633, 16.557], [7.47, 6.098, 16.702], [8.95, 2.575, 18.307], [6.966, 5.238, 14.345], [6.186, 6.432, 19.022], [9.08, 2.312, 16.59], [5.129, 5.971, 12.545], [8.224, 3.403, 13.667], [9.56, 1.552, 9.911], [9.7, 8.239, 18.47], [4.569, 7.608, 15.45], [7.098, 9.951, 17.06], [2.604, 1.125, 17.04]]}, "structure_after_r2SCAN": {"cell_angstrom": [10.5, 10.5, 30.0], "elements": "O Si Si O O Si Si O O Si O O O O O O Si Si O O O O O Si O O O O O Si O O Si Si Si O O O O O Si O Si O O Si O Si O O O O O O Si Si Si O Si O Si O O O O O Si Si Si O O O O O Hf O O O O O Hf O Hf O Hf O O O O Hf O O O O O Hf O Hf Hf O Hf O O Hf Hf O O O O Hf O O Hf O O Hf Hf O Hf Hf O Hf Hf O O O Hf O O O O Hf O Hf O O Hf Hf O O O O O O O O O O O O O O O Gd Gd O O O V O Gd Gd Gd V Gd O", "tags": "1000100101101101111100110000111110100111001011001001100111001011001001112222122121212212112222211222212112121122122112121111112121122112221111111111111111111111111111", "positions_angstrom": [[3.129, 6.615, 12.838], [0.858, 0.258, 6.78], [0.683, 7.931, 6.432], [0.767, 7.976, 8.062], [6.288, 2.177, 13.941], [5.648, 7.048, 6.686], [1.409, 3.101, 6.845], [4.087, 5.448, 14.952], [6.904, 7.275, 5.634], [2.624, 2.47, 12.386], [10.286, 9.832, 12.47], [8.52, 2.298, 8.307], [3.957, 1.643, 12.725], [5.997, 0.36, 11.967], [2.857, 6.079, 8.152], [1.373, 1.493, 12.73], [0.574, 5.317, 16.027], [5.545, 1.802, 12.546], [9.755, 7.296, 11.2], [1.961, 8.2, 10.007], [10.346, 3.455, 6.587], [1.143, 9.414, 5.898], [9.642, 1.449, 13.987], [9.497, 8.906, 11.447], [4.306, 6.373, 6.031], [8.108, 4.556, 7.086], [7.948, 8.412, 7.719], [8.141, 2.042, 5.834], [7.922, 9.221, 11.513], [7.235, 3.42, 10.812], [7.743, 6.828, 12.411], [1.095, -0.436, 14.684], [4.426, 6.904, 11.865], [8.178, 8.204, 6.098], [6.319, 9.45, 11.3], [1.36, 10.481, 8.303], [1.685, 6.778, 5.904], [10.539, 3.339, 10.453], [6.245, 9.497, 9.678], [3.634, 8.19, 15.36], [8.206, 0.493, 6.388], [6.148, 6.028, 7.835], [6.65, 6.193, 13.419], [6.993, 0.261, 7.483], [1.119, 4.203, 17.164], [0.374, 0.451, 13.596], [1.627, 2.932, 8.432], [8.802, 3.104, 6.911], [10.087, 9.601, 9.997], [5.395, 8.51, 7.416], [6.852, 3.969, 9.337], [8.117, 2.126, 11.174], [3.953, 6.626, 10.362], [9.749, 0.4, 6.902], [2.838, 5.842, 6.558], [1.498, 3.695, 9.936], [8.501, 6.198, 11.115], [8.17, 6.151, 9.507], [6.639, 9.308, 8.151], [1.596, 1.596, 6.212], [2.847, 5.334, 13.862], [2.412, 4.269, 6.272], [5.25, 8.335, 11.828], [5.832, 3.066, 11.544], [9.667, 7.594, 5.909], [8.064, 9.692, 5.393], [2.51, 6.626, 9.644], [0.899, 9.18, 9.153], [7.376, 5.182, 8.403], [8.218, 4.602, 11.545], [9.01, 5.21, 18.49], [1.63, 5.33, 10.12], [4.942, 5.548, 22.747], [4.612, 7.297, 24.558], [3.463, 9.048, 24.132], [7.421, 3.798, 24.512], [8.841, -0.076, 16.129], [9.865, 7.301, 24.555], [7.463, 9.051, 22.552], [1.01, 2.147, 18.867], [0.8, 0.298, 23.026], [5.624, 0.413, 16.658], [6.056, 3.797, 23.033], [8.717, 7.268, 20.414], [3.466, 2.047, 24.13], [2.168, 3.803, 24.508], [3.717, 2.588, 15.824], [7.469, 5.542, 22.55], [7.936, 2.639, 15.913], [7.454, 9.098, 20.428], [4.939, 2.048, 22.739], [4.938, 9.05, 22.747], [10.191, 5.551, 22.742], [2.167, 0.298, 24.498], [9.864, 3.803, 24.558], [2.317, 2.126, 20.49], [0.686, 6.812, 16.654], [8.719, 5.548, 24.135], [6.054, 0.3, 23.037], [9.862, 0.294, 24.554], [8.718, 2.049, 24.14], [6.014, 9.122, 18.884], [2.214, 2.052, 22.546], [2.231, 2.212, 17.056], [5.205, 3.811, 19.141], [7.47, 2.048, 22.554], [1.115, 3.71, 20.882], [10.19, 2.052, 22.75], [8.829, 0.395, 20.661], [10.281, 0.287, 19.288], [10.184, 9.048, 22.737], [7.423, 7.298, 24.504], [10.489, 4.04, 19.132], [2.214, 9.045, 22.545], [2.218, 5.547, 22.545], [7.519, 1.962, 20.472], [7.788, 5.494, 20.421], [4.608, 0.302, 24.558], [4.447, 0.019, 18.218], [3.466, 5.547, 24.133], [6.257, 2.056, 18.955], [5.653, 2.29, 15.922], [4.818, 7.279, 19.202], [5.76, 3.851, 17.086], [6.203, 7.375, 20.851], [3.678, 3.685, 20.599], [0.805, 3.802, 23.031], [3.459, 7.2, 20.606], [2.171, 7.3, 24.502], [9.627, 4.752, 15.508], [1.123, 0.474, 20.82], [8.718, 9.047, 24.134], [7.42, 0.302, 24.513], [2.635, 5.465, 20.428], [3.597, 1.878, 18.811], [4.611, 3.794, 24.553], [0.804, 7.302, 23.027], [6.052, 7.299, 23.034], [0.873, 5.817, 19.543], [6.289, 0.287, 20.962], [6.36, 3.809, 20.893], [8.623, 9.359, 18.747], [5.514, 7.032, 16.982], [0.446, 1.758, 16.226], [8.896, 3.618, 20.387], [3.647, 8.7, 18.221], [0.646, 9.331, 18.305], [6.095, 7.422, 14.368], [8.296, 7.286, 16.876], [2.59, 2.862, 10.801], [3.861, 5.444, 18.787], [1.477, 5.435, 14.661], [2.757, 3.912, 13.116], [1.785, 8.955, 16.445], [7.589, 5.252, 16.762], [9.122, 1.68, 18.17], [7.127, 5.016, 14.373], [6.416, 5.548, 18.982], [9.243, 1.513, 16.427], [5.475, 5.775, 12.37], [8.593, 3.342, 13.868], [9.652, 1.523, 9.882], [9.906, 7.406, 18.466], [4.751, 7.004, 15.472], [7.267, 9.102, 16.988], [2.822, 0.328, 17.016]]}, "run_times": ["melt and quench of 2 cells with the learned potential PET-MAD, 64 runs (166 atoms): 2,123 to 7,068 s each on 4 vCPUs (AMD EPYC, Intel Xeon).", "r²SCAN relaxation in VASP, 128 runs (166 atoms): 1,186 to 7,533 s each on 16 vCPUs (AMD EPYC, Intel Xeon).", "HSE06 single point in VASP, 4 runs (166 atoms): 1,596 to 2,105 s each on 16 vCPUs (AMD EPYC)."]}